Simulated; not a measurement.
{"formula": "KEuVO4", "space_group": "Cmcm", "property": "Bader charges", "method": {"name": "r²SCAN, with Bader's analysis of the density", "program": "our DFT code", "known_error": "In our tests on over 100 crystals, our DFT code's and VASP's mean charges of an element differed by 0.01 e in the median, and by about 0.3 e at most, in perchlorates, where our DFT code's match a calculation with all the electrons."}, "notes": ["Sites are numbered by element in the order of the structure's list, and are given only where an element's atoms differ by 0.05 e or more.", "A Bader charge is not an oxidation state: in a salt it's usually smaller, and in an alloy it also counts how the atoms share the space.", "Our own script averages the atoms' charges, and gives any maximum of the density on a bond between two like atoms of a non-metal or metalloid to those atoms.", "The remaining notes are on the crystal's structure and ground state.", "r²SCAN can make the volume of a compound of divalent Eu 5% too small.", "r²SCAN puts europium's filled 4f states too high, so the real gap may be much wider than r²SCAN's.", "r²SCAN can choose the wrong magnetic order, or give one to a crystal that really has none."], "caution": "The crystal's structure or ground state is in some doubt; see the notes after the results.", "structure": {"cell": {"a": 5.922, "b": 9.813, "c": 7.727}, "sites": [["K", "4c", 0, 0.3145, 0.25], ["Eu", "4a", 0, 0, 0], ["V", "4c", 0, 0.6565, 0.25], ["O", "8f", 0, 0.2389, 0.5747], ["O", "8g", 0.2417, 0.5524, 0.25]], "relaxed_in": "r²SCAN", "starting_structure": "a calculated one from the Open Quantum Materials Database"}, "values": {"mean_charges_e": {"K": 0.84, "Eu": 1.75, "V": 2.19, "O": -1.2}, "charges_of_unlike_sites_e": {"O1": -1.15, "O2": -1.24}, "mean_basin_volumes_Å3": {"K": 18.3, "Eu": 18.7, "V": 7.8, "O": 16.9}}, "ground_state": {"method": "r²SCAN", "program": "our DFT code", "energy_above_hull_meV_per_atom": 42, "magnetic_order": "ferromagnetic"}, "notes_on_the_results": {"notes": ["The remaining notes are on the crystal's structure and ground state.", "The crystal lies 42 meV per atom above another structure of this formula, one built by analogy with a form of KSrVO₄, in space group P2_12_12_1."]}, "run_times": {"this_property": ["Our DFT code, r²SCAN single point with Bader charges (14 atoms, 480 k-points, spin-polarised): 34 s on 16 vCPUs (AMD EPYC)."]}}